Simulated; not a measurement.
{"formula": "CdScIO6", "space_group": "P-31c", "property": "effective masses", "method": {"name": "r²SCAN without spin–orbit coupling or phonons, as the bare bands' conductivity masses, averaged over each edge's carriers at 300 K", "program": "The DFT code and BoltzTraP2 26.3.1", "known_error": "We have no test on bands as narrow as its holes', whose masses depend strongly on the functional, and whose real carriers often hop as small polarons, while in our tests the electrons' masses of 12 semiconductors were 8% off HSE06's."}, "notes": ["A carrier's mass is the harmonic mean over directions.", "The distance to the next band is the least at one k-point, among the states within 0.1 eV of the edge.", "The remaining notes are on the crystal's structure and ground state.", "The gap in r²SCAN is typically 20 to 30% too narrow, by our tests."], "values": {"electron_mass_mₑ": 0.46, "electron_masses_by_direction_mₑ": {"in the ab plane": 0.44, "along c": 0.5}, "electron_density_of_states_mass_mₑ": 0.45, "effective_density_of_conduction_states_at_300_K_per_cm3": 7.6e+18, "conduction_bottom_at": "Γ", "distance_to_the_next_conduction_band_eV": 0.79, "hole_mass_mₑ": 3.1, "hole_masses_by_direction_mₑ": {"in the ab plane": 2.8, "along c": 4.3}, "hole_density_of_states_mass_mₑ": 5.5, "effective_density_of_valence_states_at_300_K_per_cm3": 3.2e+20, "valence_top_at": "M", "distance_to_the_next_valence_band_eV": 0.03}, "structure": {"cell": {"a": 5.312, "c": 9.403}, "sites": [["Cd", "2b", 0, 0, 0], ["Sc", "2c", "1/3", "2/3", 0.25], ["I", "2d", "2/3", "1/3", 0.25], ["O", "12i", 0.0315, 0.3811, 0.6382]], "relaxed_in": "r²SCAN", "starting_structure": "a calculated one from the Alexandria database"}, "ground_state": {"method": "r²SCAN", "program": "dft", "energy_above_hull_meV_per_atom": 0, "magnetic_order": "none"}, "run_times": {"this_property": ["r²SCAN single point with band energies (18 atoms, 48 k-points, bands at 40 k-points): 20 s on 4 vCPUs (Intel Xeon).", "r²SCAN single point with band energies, 4 runs (18 atoms, 48 k-points): from 9 s (bands at 58 k-points) to 30 s (bands at 320 k-points) on 16 vCPUs (Intel Xeon), summing to 64 s.", "BoltzTraP2, band interpolation and Boltzmann transport (18 atoms, 6 bands, 244 irreducible k-points): 5 s on 4 vCPUs (Intel Xeon).", "Together these used 19 vCPU-minutes."]}}